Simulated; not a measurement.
{"formula": "C11H11N3O2", "space_group": "P-1", "property": "refractive index and optical absorption", "method": {"name": "r²SCAN+rVV10 by independent particles, moved to HSE06's gap, without excitons, local fields, phonons or spin–orbit coupling", "program": "dft", "known_error": "In our tests on three crystals of molecules or rare-gas atoms the refractive index was 6 to 9% too high, partly because their relaxed cells are denser than the measured ones."}, "notes": ["Local fields, which are strong in a molecule or a molecular ion, would lower the index most along its bonds, and can halve the birefringence, though they hardly changed a carbonate's.", "The onsets rest on HSE06's gap, which is too narrow in such crystals, and leave out excitons, which lower a real edge and so take back much of that error, or reverse it. In our two tests, that gap lay 0.3 and 0.4 eV above the measured edge of absorption."], "caution": "The crystal's structure or ground state is in some doubt; see the notes after the results.", "values": {"refractive_index_at_long_wavelengths": 2.03, "electronic_permittivity": 4.13, "refractive_index_at_589_nm": 2.62, "refractive_index_at_589_nm_by_polarisation": {"at 29° from a": 1.59, "at 46° from b": 2.32, "at 37° from c": 3.56}, "birefringence_at_long_wavelengths": 0.968, "birefringence_at_589_nm": 1.968, "abbe_number": null, "onset_of_direct_absorption_at_1_per_μm_eV": 1.98, "onset_above_band_gap_eV": 0.13, "onset_of_direct_absorption_at_10_per_μm_eV": 2.22, "direct_absorption_at_589_nm_per_μm": 2.7, "efficiency_of_an_ideal_solar_cell_0.5_μm_thick_by_direct_absorption_percent": 19.9}, "structure": {"cell": {"a": 6.871, "b": 7.81, "c": 9.827, "alpha": 101.83, "beta": 94.1, "gamma": 102.09}, "sites": [["C", "2i", 0.0099, 0.2838, 0.0656], ["C", "2i", 0.0761, 0.7237, 0.8087], ["C", "2i", 0.0996, 0.8807, 0.7544], ["C", "2i", 0.1311, 0.5741, 0.7341], ["C", "2i", 0.1726, 0.8822, 0.6291], ["C", "2i", 0.2059, 0.5772, 0.6061], ["C", "2i", 0.2286, 0.7318, 0.5456], ["C", "2i", 0.2964, 0.7419, 0.4141], ["C", "2i", 0.3082, 0.89, 0.3557], ["C", "2i", 0.3737, 0.0523, 0.1724], ["C", "2i", 0.4328, 0.7455, 0.1473], ["H", "2i", 0.0614, 1.0005, 0.8125], ["H", "2i", 0.1145, 0.4529, 0.7733], ["H", "2i", 0.1887, 1.0046, 0.5919], ["H", "2i", 0.2673, 1.0118, 0.4076], ["H", "2i", 0.2685, 0.0163, 0.0765], ["H", "2i", 0.3066, 0.6284, 0.1159], ["H", "2i", 0.3332, 0.1578, 0.248], ["H", "2i", 0.3392, 0.6265, 0.3556], ["H", "2i", 0.4456, 0.2892, 0.7942], ["H", "2i", 0.4866, 0.7836, 0.0539], ["H", "2i", 0.4758, 0.8977, 0.8532], ["O", "2i", 0.2268, 0.2851, 0.5992], ["O", "2i", 0.3091, 0.3943, 0.4212], ["N", "2i", 0.0825, 0.2887, 0.963], ["N", "2i", 0.2505, 0.4105, 0.538], ["N", "2i", 0.3709, 0.8965, 0.2315]], "relaxed_in": "r²SCAN+rVV10", "starting_structure": "a measured one from the Crystallography Open Database"}, "ground_state": {"method": "r²SCAN+rVV10", "program": "dft", "energy_above_hull_meV_per_atom": 351, "magnetic_order": "none"}, "notes_on_the_results": {"notes": ["Every transition is moved up by 0.59 eV, which makes the least direct gap 1.93 eV, as in HSE06. The band gap in HSE06 is 1.84 eV, and without phonons nothing is absorbed between the two.", "The transition across r²SCAN+rVV10's least direct gap, at Γ, is forbidden or nearly so: its Kane energy 2|p|²/m is under 0.01 eV. The first transition at that point whose mean Kane energy is 1 eV or more lies 1.15 eV higher.", "Some polarisation reaches 1 per μm at 1.95 eV, and each has done so by 3.87 eV. But they don't all reach it at once until 4.32 eV.", "Up to 9 eV, the mean ε₂, smoothed by 0.1 eV, has 5 peaks, of which the lowest in energy and the most prominent are 4.9 at 2.4 eV, 8.0 at 3.3 eV, 2.9 at 4.5 eV and 2.9 at 5.2 eV.", "Light of 589 nm lies above the direct gap, so the index there is the real part of a complex one, which we haven't tested and which can change fast with the wavelength. The mean index doesn't rise from 656 nm to 486, where it is 2.38 and 1.73, so it has no Abbe number.", "Sunlight (AM1.5G) offers 18.5 mA/cm² above the band gap of 1.84 eV, of which a film 500 nm thick on a mirror, with no reflection at its front, absorbs 14.1 by direct transitions. With only the radiative loss of a perfect absorber with that gap, a film's efficiency would be 19.9%.", "The remaining notes are on the crystal's structure and ground state.", "Its volume ends 7% smaller than in the measured structure from which it began. The calculation leaves out thermal and zero-point expansion.", "In our tests on crystals of molecules, so narrow a gap in r²SCAN+rVV10 was typically 25 to 40% narrower than HSE06's, which may itself be too narrow."]}, "run_times": {"this_property": ["HSE06 single point with band energies (54 atoms, 36 k-points, bands at 6 k-points): 22 s on 32 vCPUs (AMD EPYC).", "r²SCAN+rVV10 single point with independent-particle optics (54 atoms, 36 k-points, 18-point k-mesh for the optics, 207 bands, k·p interpolation between the k-points): 18 s on 16 vCPUs (AMD EPYC).", "r²SCAN+rVV10 single point with independent-particle optics (54 atoms, 36 k-points, 1 k-point for the optics, 64 empty bands): 25 s on 16 vCPUs (Intel Xeon).", "Together these used 23 vCPU-minutes."]}}